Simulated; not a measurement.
{"material": "amorphous Sb₁₉S₈₁", "nominal_atomic_percent": {"S": 81.0, "Sb": 19.0}, "how_its_cells_were_made": "A learned potential (a NEP) cooled 6 melts of about 100 atoms (starting temperature 1200 K) at 0.7 K/ps, under 0.3 GPa, and another, PET-MAD, annealed them. VASP, in r²SCAN+rVV10 without spin, then relaxed each glass's atoms and volume at 0 K. The melts were cooled under a load, which was chosen to bring six trial glasses near their measured densities. So fast a quench leaves more disorder than a real glass has, and the composition may really crystallise or unmix.", "cell": "Number 1 of 6. One cell's values scatter about the glass's.", "atoms_in_the_cell": {"S": 84, "Sb": 20}, "structure": {"method": "A learned potential's quench, last relaxed in r²SCAN+rVV10 by our DFT code.", "cubic_cell_side_angstrom": 14.072, "positions_angstrom": {"S": [[10.58, 3.79, 5.5], [14.06, 5.26, 2.49], [3.45, 12.33, 9.64], [5.97, 5.67, 12.44], [11.02, 8.69, 13.83], [7.42, 9.01, 12.39], [7.22, 4.82, 9.45], [6.64, 8.43, 5.97], [8.06, 13.93, 11.84], [8.72, 11.3, 6.41], [5.39, 8.21, 10.07], [8.66, 0.45, 5.26], [1.57, 2.37, 6.85], [12.81, 8.27, 2.81], [11.31, 2.13, 12.34], [5.46, 2.97, 0.09], [10.23, 5.01, 10.83], [8.45, 7.95, 5.09], [4.14, 5.49, 11.36], [3.44, 2.59, 13.57], [11.4, 7.28, 7.46], [5.54, 9.01, 4.38], [12.13, 4.49, 9.72], [9.59, 10.23, 7.92], [5.76, 12.01, 5.02], [13.59, 8.98, 9.38], [10.49, 0.26, 2.28], [4.75, 13.03, 3.55], [5.99, 0.53, 3.0], [6.39, 2.72, 6.42], [3.14, 0.79, 0.37], [2.5, 1.09, 2.34], [0.37, 7.63, 5.5], [3.08, 10.66, 10.8], [13.39, 10.46, 7.96], [11.56, 5.44, 4.72], [12.2, 2.82, 8.63], [10.43, 5.74, 1.49], [2.69, 2.69, 8.62], [2.75, 11.68, 0.36], [9.03, 1.96, 9.25], [2.92, 4.67, 4.24], [9.46, 11.44, 13.72], [2.06, 0.5, 6.24], [13.36, 13.63, 10.15], [5.33, 12.97, 10.15], [4.55, 8.54, 13.91], [0.98, 8.33, 13.95], [5.34, 7.11, 3.53], [8.23, 9.69, 10.77], [9.89, 13.18, 11.29], [5.96, 11.74, 13.46], [9.09, 4.46, 6.76], [8.75, 6.1, 10.0], [13.66, 1.85, 3.96], [2.56, 9.11, 2.93], [5.55, 13.14, 6.72], [3.59, 9.1, 9.56], [10.96, 8.56, 3.54], [8.01, 3.02, 2.44], [0.08, 13.19, 11.97], [5.03, 0.51, 11.44], [1.66, 7.78, 7.11], [0.89, 2.5, 11.37], [3.26, 5.09, 6.23], [12.02, 11.41, 1.93], [1.64, 3.8, 9.9], [5.47, 2.17, 10.32], [13.79, 2.62, 0.52], [2.62, 5.84, 12.55], [8.43, 11.5, 3.06], [5.51, 5.01, 0.26], [6.9, 9.16, 9.12], [3.49, 7.13, 6.42], [1.02, 4.11, 1.15], [13.2, 11.48, 12.65], [7.9, 8.38, 1.43], [7.26, 4.53, 5.85], [11.09, 13.54, 7.92], [8.75, 2.73, 0.49], [0.6, 12.35, 4.1], [12.55, 0.92, 5.41], [11.84, 7.85, 9.37], [4.73, 4.08, 3.42]], "Sb": [[12.69, 6.65, 0.86], [8.0, 13.49, 7.38], [11.44, 11.47, 9.17], [13.14, 3.76, 12.43], [2.89, 7.34, 1.16], [1.01, 10.3, 1.43], [7.74, 2.91, 11.09], [7.72, 6.52, 3.19], [10.43, 2.74, 2.28], [13.19, 5.8, 6.57], [14.05, 13.23, 6.3], [10.19, 12.85, 4.34], [0.26, 0.04, 2.39], [11.15, 1.0, 10.12], [9.19, 7.06, 13.78], [7.71, 13.17, 0.27], [11.57, 12.83, 14.04], [9.98, 10.07, 1.78], [4.79, 1.93, 4.66], [4.75, 10.56, 1.24]]}}, "density": {"method": "The volume that VASP's r²SCAN+rVV10 gave after the learned potential's quench.", "known_error": "It was about 4% under the measured density in 32 chalcogenide glasses and films.", "g_per_cm3": 3.06}, "thermal_conductivity": {"method": "Calculated by the harmonic theory of Allen and Feldman, in r²SCAN+rVV10 without spin, by our plane-wave PAW DFT code. That relaxed the cell's atoms again at its volume, to 0.003 eV/Å, and found its force constants by perturbation theory, at 300 eV and Γ. They were interpolated to 4×4×4 wavevectors. The long-ranged forces of the Born charges are left out in this cell, where the filled and empty levels at that k-point, which may be a defect's, lie within 0.5 eV, and the levels there are smeared by 0.05 eV. A mode's diffusivity sums its couplings to the others by the heat flux, and we gave that sum's delta function a Gaussian's standard deviation of 0.53 meV, which is four spacings of the lower half of the modes. The modes have Bose–Einstein statistics, and the structure is frozen at every temperature. Anharmonicity, the long free paths of sound waves, any electrons' heat and a film's interfaces are left out.", "known_error": "It usually reads low, and it failed its check on changes. For about 35 chalcogenide glasses and films at room temperature, it gave a median of about 0.75 of the measured value, and 0.6 to 1.15 for eight in ten. Most bulk selenides read about 0.7, as did Ge₂Sb₂Te₅, the best-measured film, while one laboratory's films and two Te-rich glasses mostly read high. It followed the changes among bulk Ge–Ga–Se glasses, but among like tellurides it did worse than assuming none. Other temperatures are unchecked, and many such glasses soften or crystallise below 600 K.", "at_300_k_w_per_m_k": 0.159, "along_x_y_and_z_at_300_k_w_per_m_k": [0.166, 0.174, 0.136], "by_temperature_w_per_m_k": {"100 K": 0.139, "150 K": 0.15, "200 K": 0.155, "250 K": 0.157, "300 K": 0.159, "400 K": 0.16, "500 K": 0.161, "600 K": 0.161}}, "run_times": ["r²SCAN+rVV10 relaxation, perturbation theory and Allen–Feldman sums in our DFT code (104 atoms): 593 s on 16 vCPUs (AMD EPYC)."]}